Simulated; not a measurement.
{"formula": "Ag2GeSe2S", "space_group": "Cmc2_1", "property": "large polarons", "method": {"name": "r²SCAN+rVV10, by Fröhlich's model and Feynman's solution of it, from the band masses, the Born charges and the vibrations at Γ, with the response to a field in r²SCAN", "program": "our DFT code", "known_error": "In our tests on six simple semiconductors and halides, the electrons' coupling lay within 20% of the value that follows from measurements in five (listed by Devreese, arXiv:cond-mat/0004497) and was half of it in CuCl (whose measured phonon we took from memory), and holes, edges of d or f bands and compounds of Pb, Bi or Po weren't tested."}, "notes": ["Spin–orbit coupling is left out. Where an edge is made of the levels of Se, other than s levels, it can change that carrier's mass severalfold, and the other values change with the mass.", "Masses are in electron masses, at the polar phonons' energy from each band edge, and α is the Fröhlich coupling. The model leaves out short-range forces, which can trap a carrier whatever its α.", "Here k is in the reciprocal vectors of the cell that is given.", "The remaining notes are on the crystal's structure and ground state.", "r²SCAN+rVV10 puts Cu's and Ag's filled d levels too high, so such a compound's gap is typically 0.6 to 1.1 eV too narrow, and can close."], "caution": "Some of these results are doubtful; see the notes after them.", "structure": {"cell": {"a": 12.096, "b": 7.22, "c": 6.564}, "sites": [["Ag", "8b", 0.1376, 0.1498, 0], ["Ge", "4a", 0, 0.3439, 0.475], ["Se", "8b", 0.1633, 0.1955, 0.3924], ["S", "4a", 0, 0.3657, 0.8344]], "relaxed_in": "r²SCAN+rVV10", "starting_structure": "a calculated one from the Alexandria database"}, "values": {"electron_frohlich_coupling": 0.283, "electron_polaron_binding_meV": 6.5, "electron_polaron_mass_m_e": 0.12, "hole_frohlich_coupling": 0.924, "hole_polaron_binding_meV": 22, "hole_polaron_mass_m_e": 1.4, "mean_longitudinal_polar_phonon_meV": 23}, "ground_state": {"method": "r²SCAN+rVV10", "program": "our DFT code", "energy_above_hull_meV_per_atom": 31, "magnetic_order": "none"}, "repeats": [{"of": "large polarons", "report": ["Large polarons: not repeated. In r²SCAN+rVV10 the least direct gap is only 0.76 eV, and under 1 eV VASP's response needs more k-points than we give it time for."]}], "notes_on_the_results": {"notes": ["ε∞ is 8.58 and ε₀ is 11.8, and 1/ε∞ − 1/ε₀, as a mean over directions, is 0.0318. The longitudinal polar modes that screen most lie between 10 and 44 meV. One mean stands for them only roughly.", "Electrons, at Γ: the conductivity mass is 0.12, and α uses ⟨√m⟩² = 0.12. Summed over the polar modes, α is 0.28, and with a mean phonon of 23 meV the length √(ħ/2mω) is 37.6 Å. The polaron is bound by 6.5 meV, and its mass is 0.12.", "Holes, at the zone-boundary point k = (1, 0, 0): the conductivity mass is 1.1, and α uses ⟨√m⟩² = 1.3. Summed over the polar modes, α is 0.92, and with a mean phonon of 24 meV the length √(ħ/2mω) is 11.0 Å. The polaron is bound by 22.1 meV, and its mass is 1.4. With the band's anisotropy, the coupling is taken to add to the polaron's mass as α = 1.21 would in a round band. By direction and band, the masses run from about 0.52 to 3.9 or more, so one mass stands for them only roughly.", "With so narrow a calculated gap, ε∞ and a light band's mass can be far off, and the polarons' values with them."]}, "run_times": {"this_property": ["Our DFT code, r²SCAN+rVV10 finite-difference Γ-point phonons with their ground state (12 atoms, 120 k-points): 3.8 min on 16 vCPUs (AMD EPYC).", "Our DFT code, r²SCAN DFPT permittivity and Born charges with their ground state (12 atoms, 120 k-points, further k-points of its own for the field's response): 2.2 min on 16 vCPUs (AMD EPYC).", "Our DFT code, r²SCAN+rVV10 single point with band energies, 2 runs (12 atoms, 96 k-points, bands at 56 k-points): 14 to 17 s each on 16 vCPUs (AMD EPYC).", "Together these used 1.7 vCPU-hours."]}}